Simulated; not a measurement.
{"molecule": "Hdmamp", "what": "The cross section and rate for the ionisation of 1-dimethylamino-2-methyl-2-propanol by electrons, with its polarisability, in the gas", "formula": "C6H15NO", "smiles": "CN(C)CC(C)(C)O", "about": "Each species is calculated as one molecule in vacuum, in its lowest form found. Molecules are chosen to fill series, and some have never been made.", "method": {"structure": "The lowest form found of the neutral, a singlet, from starts that the learned potential OrbMol-v2 proposed. It was relaxed in ωB97X-D3(BJ), in PySCF.", "cross_section": "The binary-encounter-Bethe (BEB) model of Kim and Rudd (Phys. Rev. A 50, 3954), a formula with no fitted constant, on the binding and kinetic energies of Hartree–Fock orbitals from PySCF 2.15.1. Those are in def2-TZVP. The level with the largest share (99%) of the orbital that ωB97X-D3(BJ)'s ion lacks is moved to ωB97M-V's vertical ionisation energy, as is any that lies above that, and the others keep Hartree–Fock's energies, which are often too deep. The rates depend strongly on those levels, so they're rougher than the peak. It's the total over all the ions that a collision gives, but leaves out excitation followed by autoionisation. Orbitals of like energies are listed together.", "on_G₀W₀'s_levels": "The same sum, on ωB97X-D3(BJ)'s orbitals in that basis, with their binding energies from PySCF's G₀W₀ (density-fitted, by analytic continuation), and with no level moved. Each estimates a band of the photoelectron spectrum, without spin–orbit coupling, though beyond about 20 eV a real band often breaks up into satellites. Levels that DFT puts deeper than 40 eV only keep DFT's energies, and are marked so. A level's make-up is Löwdin's, in the free atoms' orbitals.", "dipole_and_polarisability": "ωB97M-V without its VV10 term, in PySCF, with all electrons in x2c-TZVPPall and diffuse functions. The polarisability is the electronic part alone, from the dipole in small static fields."}, "checks_against_measurements": ["On 13 measured peak cross sections of main-group molecules (etchants, CO2 and halides of Si, Ga, Ge and Sn), BEB on Hartree–Fock's levels is off by a mean of 1.54 Å² (20.6%), and it misses the limits that were set beforehand (20% in values, 50% in their differences, and 85% of those with the right sign). Its mean signed error is -9.8%, and its largest is 3.71 Å². Its differences between related molecules are 38% off, and 10 of the 11 that are clearly not zero have the right sign. On those 13, BEB on G₀W₀'s levels is off by 22.7%, and misses the limits too. On 7 more (alcohols, oxides of nitrogen and C2H2), which are too few to judge, the two are off by 12.5% and 20.6%, or 16.1% and 19.5% with a rough value for SiMe4.", "The rates, and the cross sections away from the peak, aren't checked.", "On 240 measured photoelectron bands up to 20 eV, of 50 small closed-shell molecules with no metal (matched in order), G₀W₀ is off by a mean of 0.24 eV (1.6%) and at most 1.0 eV, which passes the limit of 3% that was set beforehand. On 58 measured first bands of closed shells, many with heavy atoms, G₀W₀ is off by a mean of 0.15 eV (1.3%) and at most 0.5 eV, which passes the limit of 3% that was set beforehand. Radicals' aren't checked.", "On 16 measured polarisabilities (of hydrides, halides, three metallocenes and OsO4), ωB97M-V is off by a mean of 0.31 Å³ (3.6%), which passes the limit of 6% that was set beforehand, as do its trends. Its mean signed error is -2.2%, and its largest is 0.93 Å³. Its differences between related molecules are 11% off, and 23 of the 23 that are clearly not zero have the right sign."], "vertical_ionisation_energy_eV": {"ωB97M-V": 8.52, "PBE0-D3(BJ)": 8.3, "r²SCAN-D4": 8.11, "B2GP-PLYP-D3(BJ)": 8.51, "CCSD(T)": 8.6}, "Hartree–Fock_orbitals_[binding_eV,kinetic_eV,electrons]": [[9.8, 44.5, 2, "moved to the ionisation energy"], [11.6, 52.2, 2], [12.3, 42.2, 2], [13.3, 38.1, 2], [13.6, 36.8, 2], [13.9, 42.3, 2], [14.2, 31.8, 4], [14.8, 31.1, 4], [15.0, 30.7, 2], [16.1, 32.0, 4], [16.8, 34.2, 2], [17.6, 30.7, 4], [18.6, 36.3, 2], [20.6, 41.6, 2], [22.3, 38.9, 2], [25.5, 36.2, 4], [26.0, 36.3, 2], [28.6, 40.5, 2], [33.4, 47.2, 2], [36.7, 66.3, 2], [305.9, 436.0, 12], [423.3, 601.9, 2], [558.8, 794.4, 2]], "BEB_cross_section_Å²": {"10 eV": 0.233, "12 eV": 0.571, "15 eV": 1.71, "20 eV": 5.57, "30 eV": 11.9, "50 eV": 17.7, "70 eV": 19.2, "100 eV": 19.0, "200 eV": 15.4, "500 eV": 9.14, "1000 eV": 5.57}, "its_peak": {"eV": 80, "Å²": 19.3}, "BEB_rate_coefficient_for_Maxwellian_electrons_m³_per_s": {"kT = 2 eV": {"value": 3.7e-16, "with_the_methods'_highest_and_lowest_ionisation_energies": [3.6e-16, 4.6e-16]}, "kT = 3 eV": {"value": 2.9e-15, "with_the_methods'_highest_and_lowest_ionisation_energies": [2.9e-15, 3.3e-15]}, "kT = 5 eV": {"value": 2e-14, "with_the_methods'_highest_and_lowest_ionisation_energies": [2e-14, 2.1e-14]}, "kT = 10 eV": {"value": 1.2e-13, "with_the_methods'_highest_and_lowest_ionisation_energies": [1.2e-13, 1.2e-13]}}, "on_G₀W₀'s_levels": {"G₀W₀_levels_[binding_eV,kinetic_eV,electrons,make-up]": [[8.8, 46.0, 2, "62% N 2p"], [10.2, 58.3, 2, "68% O 2p"], [11.4, 46.6, 2, "54% C 2p, 23% O 2p"], [12.3, 37.5, 2, "53% C 2p, 30% H 1s"], [12.8, 39.9, 4, "46% C 2p, 26% H 1s"], [13.4, 32.8, 4, "53% C 2p, 36% H 1s"], [13.9, 31.7, 4, "56% C 2p, 32% H 1s"], [14.2, 30.5, 2, "57% C 2p, 33% H 1s"], [14.9, 31.3, 4, "56% C 2p, 27% H 1s"], [15.6, 33.5, 2, "53% C 2p, 22% H 1s"], [16.3, 31.1, 4, "52% C 2p, 22% H 1s"], [16.9, 34.8, 2, "47% C 2p"], [18.7, 43.0, 2, "25% H 1s, 24% C 2p"], [20.0, 39.8, 2, "32% H 1s, 28% C 2p"], [22.6, 37.1, 4, "46% C 2s, 29% H 1s"], [23.1, 37.3, 2, "46% C 2s, 30% H 1s"], [24.9, 41.8, 2, "52% C 2s"], [28.6, 48.5, 2, "41% N 2s, 26% C 2s"], [31.3, 65.3, 2, "57% O 2s"], [279.9, 435.5, 12, "99% C 1s", "DFT's"], [392.2, 601.4, 2, "100% N 1s", "DFT's"], [522.3, 793.8, 2, "100% O 1s", "DFT's"]], "BEB_cross_section_Å²": {"10 eV": 0.171, "12 eV": 0.657, "15 eV": 2.39, "20 eV": 7.03, "30 eV": 14.1, "50 eV": 20.2, "70 eV": 21.6, "100 eV": 21.2, "200 eV": 17.0, "500 eV": 10.0, "1000 eV": 6.09}, "its_peak": {"eV": 76, "Å²": 21.7}, "BEB_rate_coefficient_for_Maxwellian_electrons_m³_per_s": {"kT = 2 eV": 4.4e-16, "kT = 3 eV": 3.6e-15, "kT = 5 eV": 2.5e-14, "kT = 10 eV": 1.4e-13}, "agreement": "Its first level, at 8.80 eV, is 3% above ωB97M-V's vertical ionisation energy. Its peak is 13% above that on Hartree–Fock's levels, and its rate at kT = 3 eV is 24% above theirs."}, "in_ωB97M-V": {"dipole_moment_D": 2.32, "mean_polarisability_Å³": 13.7}, "atoms_in_ωB97X-D3(BJ)_Å": "C 0.000 0.000 0.000; N -0.358 1.305 0.536; C 0.824 2.135 0.724; C -1.414 1.975 -0.230; C -2.759 1.954 0.523; C -3.337 0.539 0.626; C -3.750 2.896 -0.152; O -2.528 2.466 1.836; H -0.894 -0.628 -0.112; H 0.689 -0.512 0.690; H 0.496 0.073 -0.992; H 0.543 3.086 1.201; H 1.346 2.362 -0.230; H 1.536 1.620 1.387; H -1.138 3.031 -0.375; H -1.527 1.530 -1.237; H -3.512 0.099 -0.370; H -2.654 -0.119 1.185; H -4.294 0.569 1.169; H -4.696 2.915 0.410; H -3.347 3.920 -0.181; H -3.963 2.569 -1.182; H -1.748 1.982 2.150", "run_times": ["ωB97X-D3(BJ) relaxations of a neutral species, with its vibrations, and its single points in four functionals and with spin–orbit coupling, and its ions at that structure, its Hartree–Fock orbitals and its dipole in small fields, in PySCF (23 atoms): 695 s on 8 vCPUs (AMD EPYC).", "ωB97X-D3(BJ) single points of a neutral and its cation, with the neutral's Hartree–Fock orbitals and G0W0 levels, in PySCF (23 atoms): 95 s on 8 vCPUs (Intel Xeon)."]}